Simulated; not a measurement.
{"formula": "Sr2MgGe2O7", "space_group": "P-42_1m", "property": "core-level binding energy in X-ray photoemission", "of": {"line": "Mg 2p3/2"}, "method": {"name": "HSE06 without the valence electrons' spin–orbit coupling, with a core electron taken out of one atom in a supercell of 48 atoms, and the valence electrons relaxed (ΔSCF)", "program": "dft", "known_error": "In our tests without moments, this calculation in HSE06 missed 25 measured lines of B to Ti by 0.45 eV on average, mostly on the low side."}, "notes": ["The hole leaves the supercell charged. The DFT code adds 0.80 eV for its periodic images, with the electrons' permittivity of 2.9 to 3.0 that it gives in r²SCAN.", "Counted from the valence band's top, an energy tells as much of that top as of the atom's charge, and a spectrum that is counted from the Fermi level would lie higher.", "The energies are the calculation's own, with no measured line to set their scale. In the supercell, the DFT code's search for a lower state of the electrons was off. Satellites, vibrations and surfaces are left out.", "The remaining notes are on the crystal's structure and ground state.", "The gap in r²SCAN is typically 20 to 30% too narrow, by our tests."], "structure": {"cell": {"a": 8.175, "c": 5.318}, "sites": [["Sr", "4e", 0.1652, 0.6652, 0.4917], ["Mg", "2a", 0, 0, 0], ["Ge", "4e", 0.3572, 0.8572, 0.0505], ["O", "2c", 0, 0.5, 0.817], ["O", "4e", 0.3615, 0.8615, 0.7261], ["O", "8f", 0.0816, 0.1783, 0.7949]], "relaxed_in": "r²SCAN", "starting_structure": "a calculated one from the Materials Project"}, "values": {"binding_energy_from_the_valence_band_top_eV": 46.13, "counted_from": "the valence band's top"}, "ground_state": {"method": "r²SCAN", "program": "dft", "energy_above_hull_meV_per_atom": 0, "magnetic_order": "none"}, "notes_on_the_results": {"notes": ["The same calculation in plain r²SCAN gives 48.23 eV. Part of that difference is the core's own, and alike in all of the element's crystals."]}, "run_times": {"this_property": ["HSE06 single point (24 atoms, 16 k-points): 30 s on 16 vCPUs (AMD EPYC).", "r²SCAN DFPT permittivity and Born charges with their ground state (24 atoms, 24 k-points, further k-points of its own for the field's response): 29 s on 16 vCPUs (AMD EPYC).", "pydefect, image-charge correction: 2 s on 4 vCPUs (AMD EPYC).", "HSE06 ΔSCF core-level binding energy from a ground state and a spin-polarised core-hole run (48 atoms, 2×2×2 k-mesh): 9.1 min on 16 vCPUs (AMD EPYC).", "r²SCAN single point (24 atoms, 16 k-points): 13 s on 4 vCPUs (AMD EPYC).", "r²SCAN ΔSCF core-level binding energy from a ground state and a spin-polarised core-hole run (48 atoms, 2×2×2 k-mesh): 29 s on 16 vCPUs (AMD EPYC).", "Together these used 2.8 vCPU-hours."]}}